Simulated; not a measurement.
{"formula": "La4CuN", "space_group": "Pmmn", "property": "plasma frequency and Fermi velocity", "method": {"name": "r²SCAN", "program": "The DFT code and BoltzTraP2 26.3.1", "known_error": "In our tests on 28 metals, its plasma frequencies missed the measured ones by 13% in the median and were mostly too high, most of all in the magnets Fe and FeSn, at 1.7 and 2.6 times the measured."}, "notes": ["BoltzTraP2 interpolated the bands from 1800 irreducible k-points. The sums over the Fermi surface are at 300 K, without spin–orbit coupling. The plasma frequency is Drude's, unscreened. All electrons are taken to have one mean free path λ, which isn't calculated. Correlations that make electrons heavier are left out."], "values": {"plasma_frequency_eV": 2.57, "rms_fermi_velocity_1e5_m_per_s": 3.01, "resistivity_times_mean_free_path_1e-16_ohm_m2": 23.8, "lowest_plasma_frequency_eV": 2.25, "highest_plasma_frequency_eV": 2.94, "resistivity_times_mean_free_path_along_best_axis_1e-16_ohm_m2": 18.3, "resistivity_times_mean_free_path_along_worst_axis_1e-16_ohm_m2": 31.3}, "structure": {"origin_choice": 2, "cell": {"a": 5.395, "b": 9.527, "c": 6.938}, "sites": [["La", "2a", 0.25, 0.25, 0.144], ["La", "2b", 0.25, 0.75, 0.2035], ["La", "4e", 0.25, 0.5399, 0.6993], ["Cu", "2a", 0.25, 0.25, 0.5562], ["N", "2b", 0.25, 0.75, 0.8698]], "relaxed_in": "r²SCAN", "starting_structure": "a calculated one from the Alexandria database"}, "ground_state": {"method": "r²SCAN", "program": "dft", "energy_above_hull_meV_per_atom": 83, "magnetic_order": "none"}, "notes_on_the_results": {"notes": ["The plasma frequency is 2.94 eV along a, 2.47 along b and 2.25 along c, with a root mean square of 2.57. On their own k-mesh, these sums have 0.83 states per eV and atom at the Fermi level.", "The resistivity times λ is 18.3 × 10⁻¹⁶ Ω m² along a, 25.5 along b and 31.3 along c, with a harmonic mean of 23.8."]}, "run_times": {"this_property": ["r²SCAN single point with band energies, 10 runs (12 atoms, 120 k-points): from 12 s (bands at 52 k-points) to 51 s (bands at 900 k-points) on 16 vCPUs (AMD EPYC), summing to 5.2 min.", "BoltzTraP2, band interpolation and Boltzmann transport, 5 runs (12 atoms, 10 bands): from 2 s (52 irreducible k-points) to 18 s (1,800 irreducible k-points) on 4 vCPUs (Intel Xeon), summing to 31 s.", "Together these used 84 vCPU-minutes."]}}